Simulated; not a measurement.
{"material": "amorphous La₀.₈Si₀.₂O₀.₉₇N₀.₄₂ on 4H-SiC", "family": "amorphous insulators on GaN and silicon carbide", "design": {"channel": "4H-SiC", "host": "La", "guest": "Si", "share": 0.2, "nitrogen": 0.3}, "what": "one cell of amorphous La₀.₈Si₀.₂O₀.₉₇N₀.₄₂", "formula": "La33N17O40Si8", "method": "Quenched from the melt with the learned potential PET-MAD, which also gave the vibrations, and relaxed with its cell in r²SCAN (our DFT code). The gap with vibrations is from one snapshot, so its difference from the gap at rest is noisy. A gap is at Γ. It passes over one filled level for every 20 anions, and up to as many empty ones that are spread over fewer than ten atoms. The optical permittivity is from r²SCAN in VASP.", "check_against_measurements": {"summary": "Barriers for holes were compared with 18 photoemission values from three groups, mostly of simple oxides on GaN. A change of insulator within one group's values was 0.63 eV off, against 1.03 eV for predicting no change, but among the metal oxides alone it was hardly better than predicting no change. Barriers for electrons failed the same check (1.6 eV off, no better than no change), and oxynitrides, the interface's own dipole and the other properties are unchecked.", "properties": {"barrier for holes": {"bar": "missed, with an error in a change of 0.63 eV, where 0.5 was allowed and predicting no change gives 1.03", "least_change_taken_as_resolved": "0.65 eV"}}, "failed": {"barrier for electrons": "an error in a change of 1.63 eV, against a bar of 0.50 and 1.60 for predicting no change"}}, "known_limit": "Against 12 measured cases on GaN and SiC, ten of this method's conduction edges were within about 0.8 eV, as often high as low. MgO's was about 3 eV too low, and that of an oxide of Al and Ti 1.5 eV too high. So a change in the barrier for electrons between insulators was no better than predicting none.", "caveats": ["By our own rule, a cell is partly crystallised if its cations' strongest Bragg peak is over half a perfect crystal's. Glassy ones have 0.15 to 0.4 of it, and some lie between.", "The hybrid's gaps of these glasses can miss those of real films by about 2 eV either way. Silica's is 9.9 eV against a measured 8.9 (Afanas'ev and Stesmans, 2000), and MgO's barriers on GaN are 2.3 eV for holes and 0.1 for electrons, against a measured 1.2 and 2.8 (Supardan and colleagues, 2019)."], "quench_ps": 13.8, "partly_crystallised": false, "density_g_cm3": 5.569, "optical_permittivity_zz": 4.702, "gap_ev": {"r2scan": 2.363, "hse06": 3.078, "dielectric_dependent_pbe0": 3.539, "dielectric_dependent_pbe0_with_vibrations": 3.157}, "cations": {"La": {"anions_around": 6.03, "median_bond_angstrom": 2.52}, "Si": {"anions_around": 4.0, "median_bond_angstrom": 1.662}}, "largest_force_left_ev_angstrom": 0.243, "structure_from_learned_potential": {"lattice_angstrom": [[11.986, 0.0, 0.0], [0.0, 11.986, 0.0], [0.0, 0.0, 11.986]], "sites_fractional": [["N", 0.0778, 0.8436, 0.4016], ["La", 0.7631, 0.1109, 0.6451], ["La", 0.9836, 0.0232, 0.4079], ["La", 0.6084, 0.8567, 0.1061], ["N", 0.0805, 0.8738, 0.7468], ["O", 0.0429, 0.1925, 0.3244], ["Si", 0.9675, 0.9503, 0.7232], ["La", 0.0347, 0.5044, 0.6243], ["La", 0.8066, 0.4052, 0.8202], ["La", 0.4971, 0.6904, 0.5829], ["O", 0.7832, 0.8017, 0.8704], ["N", 0.8337, 0.808, 0.431], ["La", 0.3414, 0.9875, 0.3692], ["La", 0.6689, 0.9158, 0.4248], ["N", 0.7938, 0.0854, 0.4562], ["O", 0.9108, 0.4593, 0.9806], ["O", 0.0068, 0.2923, 0.6091], ["O", 0.7778, 0.537, 0.1562], ["La", 0.4296, 0.7071, 0.3026], ["O", 0.1181, 0.4182, 0.0375], ["La", 0.1694, 0.1629, 0.1659], ["La", 0.8314, 0.6616, 0.0102], ["O", 0.9746, 0.6717, 0.3111], ["O", 0.2346, 0.3972, 0.6264], ["N", 0.7898, 0.9767, 0.0262], ["Si", 0.8292, 0.9341, 0.1574], ["O", 0.9492, 0.9697, 0.2065], ["O", 0.5406, 0.0786, 0.3867], ["N", 0.3669, 0.4782, 0.9781], ["La", 0.7429, 0.4243, 0.5216], ["Si", 0.5196, 0.1703, 0.487], ["O", 0.6205, 0.8437, 0.6087], ["La", 0.5157, 0.9341, 0.763], ["O", 0.3203, 0.9852, 0.7542], ["N", 0.6669, 0.6032, 0.505], ["O", 0.5368, 0.1153, 0.6124], ["La", 0.1905, 0.842, 0.573], ["O", 0.9206, 0.2322, 0.8072], ["O", 0.4557, 0.7573, 0.7689], ["N", 0.2973, 0.1131, 0.0148], ["Si", 0.7923, 0.9355, 0.8904], ["La", 0.7238, 0.1899, 0.316], ["O", 0.2194, 0.619, 0.6334], ["Si", 0.3081, 0.5131, 0.616], ["N", 0.4193, 0.5109, 0.7017], ["La", 0.3064, 0.1391, 0.6537], ["O", 0.0525, 0.1301, 0.0169], ["O", 0.0847, 0.5058, 0.8364], ["La", 0.2739, 0.4885, 0.1422], ["O", 0.2042, 0.0309, 0.5149], ["O", 0.9922, 0.0798, 0.6673], ["La", 0.5331, 0.3444, 0.7171], ["N", 0.4003, 0.2418, 0.8069], ["O", 0.443, 0.8791, 0.2143], ["O", 0.8183, 0.7958, 0.1513], ["O", 0.7214, 0.2982, 0.6818], ["N", 0.6249, 0.4397, 0.8881], ["N", 0.5898, 0.2906, 0.4621], ["La", 0.1551, 0.0305, 0.8847], ["N", 0.0354, 0.6443, 0.0067], ["N", 0.3698, 0.8063, 0.4601], ["N", 0.067, 0.4543, 0.4134], ["O", 0.1684, 0.8539, 0.9847], ["O", 0.9173, 0.9871, 0.8492], ["La", 0.7608, 0.6518, 0.3235], ["La", 0.4636, 0.1685, 0.9692], ["La", 0.088, 0.8159, 0.1908], ["La", 0.2545, 0.3739, 0.8531], ["N", 0.9968, 0.679, 0.5437], ["La", 0.3309, 0.9223, 0.0669], ["Si", 0.0388, 0.5071, 0.9685], ["O", 0.5033, 0.9703, 0.971], ["La", 0.8022, 0.7251, 0.6247], ["O", 0.8636, 0.9155, 0.648], ["La", 0.1481, 0.2923, 0.4446], ["O", 0.7251, 0.9822, 0.2331], ["La", 0.1591, 0.6164, 0.4043], ["Si", 0.9659, 0.7565, 0.4268], ["O", 0.2433, 0.67, 0.2268], ["La", 0.8782, 0.1614, 0.9966], ["N", 0.2156, 0.9808, 0.2181], ["O", 0.8449, 0.5252, 0.6791], ["O", 0.2753, 0.3267, 0.2731], ["O", 0.3829, 0.2009, 0.4754], ["O", 0.6167, 0.7664, 0.2908], ["O", 0.6058, 0.6668, 0.0365], ["La", 0.1396, 0.7198, 0.8571], ["O", 0.1416, 0.2041, 0.7679], ["O", 0.7962, 0.3817, 0.3469], ["O", 0.4668, 0.5022, 0.2313], ["La", 0.9243, 0.4107, 0.2218], ["La", 0.4315, 0.3846, 0.3786], ["La", 0.4863, 0.5984, 0.8752], ["O", 0.7025, 0.0092, 0.8175], ["Si", 0.0166, 0.2092, 0.7139], ["O", 0.3487, 0.5308, 0.482], ["O", 0.8303, 0.2582, 0.152], ["La", 0.604, 0.4813, 0.0885]]}, "structure_after_r2scan": {"lattice_angstrom": [[11.752, 0.129, 0.165], [0.129, 11.372, -0.12], [0.165, -0.12, 12.694]], "sites_fractional": [["N", 0.0921, 0.8248, 0.3831], ["La", 0.778, 0.0765, 0.6273], ["La", 0.9855, 0.0155, 0.3952], ["La", 0.6181, 0.8588, 0.098], ["N", 0.1282, 0.8881, 0.7499], ["O", 0.0655, 0.203, 0.3704], ["Si", 0.9943, 0.9395, 0.7467], ["La", 0.0307, 0.5081, 0.6354], ["La", 0.7825, 0.3785, 0.7916], ["La", 0.4802, 0.7152, 0.5853], ["O", 0.7452, 0.8586, 0.9277], ["N", 0.847, 0.7975, 0.412], ["La", 0.2959, 0.949, 0.3688], ["La", 0.6748, 0.9103, 0.4004], ["N", 0.7953, 0.0803, 0.4437], ["O", 0.9017, 0.4763, 0.9296], ["O", 0.0156, 0.2984, 0.6749], ["O", 0.7911, 0.5419, 0.134], ["La", 0.4489, 0.6974, 0.2824], ["O", 0.1118, 0.4027, 0.9909], ["La", 0.1921, 0.1942, 0.2044], ["La", 0.8352, 0.6729, 0.0035], ["O", 0.9905, 0.6242, 0.3231], ["O", 0.2629, 0.3807, 0.6577], ["N", 0.8392, 0.0538, 0.0326], ["Si", 0.8432, 0.9755, 0.1478], ["O", 0.9563, 0.9966, 0.2142], ["O", 0.501, 0.0339, 0.3983], ["N", 0.3228, 0.556, 0.9224], ["La", 0.6802, 0.4423, 0.5252], ["Si", 0.4518, 0.1593, 0.4439], ["O", 0.6621, 0.9144, 0.6027], ["La", 0.5866, 0.9015, 0.7947], ["O", 0.404, 0.8746, 0.7172], ["N", 0.6456, 0.6368, 0.4808], ["O", 0.3937, 0.1487, 0.5636], ["La", 0.1611, 0.8098, 0.5754], ["O", 0.9253, 0.2282, 0.8624], ["O", 0.6167, 0.7141, 0.7385], ["N", 0.2985, 0.1537, 0.0382], ["Si", 0.8089, 0.9851, 0.9165], ["La", 0.7068, 0.2065, 0.3214], ["O", 0.2428, 0.6138, 0.6258], ["Si", 0.3281, 0.4971, 0.611], ["N", 0.4596, 0.5076, 0.6628], ["La", 0.2932, 0.0391, 0.709], ["O", 0.0204, 0.2158, 0.1136], ["O", 0.0924, 0.5256, 0.8204], ["La", 0.2487, 0.5242, 0.1003], ["O", 0.18, 0.0234, 0.5305], ["O", 0.9802, 0.0795, 0.7037], ["La", 0.4938, 0.2886, 0.6686], ["N", 0.4059, 0.1909, 0.8005], ["O", 0.4434, 0.8698, 0.1987], ["O", 0.8501, 0.8305, 0.1247], ["O", 0.6948, 0.2736, 0.6592], ["N", 0.6165, 0.4015, 0.9013], ["N", 0.5421, 0.2746, 0.4343], ["La", 0.0772, 0.0722, 0.9832], ["N", 0.0524, 0.64, 0.009], ["N", 0.3522, 0.7595, 0.4392], ["N", 0.0893, 0.427, 0.4729], ["O", 0.1584, 0.8791, 0.0013], ["O", 0.9407, 0.9503, 0.8686], ["La", 0.7761, 0.6248, 0.3092], ["La", 0.4857, 0.1802, 0.9585], ["La", 0.0798, 0.8094, 0.1797], ["La", 0.2499, 0.3658, 0.8502], ["N", 0.0088, 0.6792, 0.5363], ["La", 0.3285, 0.9461, 0.0709], ["Si", 0.0371, 0.5104, 0.9415], ["O", 0.5103, 0.975, 0.9712], ["La", 0.7891, 0.7269, 0.6031], ["O", 0.9012, 0.8835, 0.6705], ["La", 0.1747, 0.2462, 0.5186], ["O", 0.7245, 0.0038, 0.2176], ["La", 0.1929, 0.603, 0.3958], ["Si", 0.9792, 0.7372, 0.4164], ["O", 0.2419, 0.6812, 0.2158], ["La", 0.8615, 0.2837, 0.0465], ["N", 0.2036, 0.989, 0.2145], ["O", 0.8165, 0.5146, 0.6541], ["O", 0.2173, 0.4115, 0.2604], ["O", 0.3355, 0.19, 0.3714], ["O", 0.6379, 0.752, 0.2573], ["O", 0.615, 0.6666, 0.0099], ["La", 0.1813, 0.7195, 0.8748], ["O", 0.1405, 0.1752, 0.8141], ["O", 0.7907, 0.4003, 0.3739], ["O", 0.4461, 0.5013, 0.1884], ["La", 0.9945, 0.3912, 0.3323], ["La", 0.4047, 0.3826, 0.3295], ["La", 0.5143, 0.577, 0.8499], ["O", 0.7345, 0.0552, 0.8295], ["Si", 0.0157, 0.2023, 0.7652], ["O", 0.3416, 0.4761, 0.4802], ["O", 0.6952, 0.2888, 0.149], ["La", 0.6156, 0.4718, 0.0841]]}, "run_times": ["r²SCAN and HSE06 on the channel's crystal in our DFT code (8 atoms): 8 s on 16 vCPUs (Intel Xeon).", "melt, quench and vibrations of the glass with PET-MAD, 6 runs (98 atoms): 1,778 to 2,466 s each on 4 vCPUs (AMD EPYC).", "r²SCAN relaxation of the glass in our DFT code, 6 runs (98 atoms): 191 to 949 s each on 16 vCPUs (AMD EPYC, Intel Xeon).", "levels of the glass in our DFT code, once with HSE06 and twice with dielectric-dependent PBE0, 6 runs (98 atoms): 305 to 619 s each on 16 vCPUs (AMD EPYC, Intel Xeon).", "melt and quench of the insulator on the channel with PET-MAD, 10 runs (274 atoms): 828 to 1,574 s each on 16 vCPUs (AMD EPYC).", "r²SCAN relaxation of the stack in our DFT code, 10 runs (370 atoms): 290 to 992 s each on 16 vCPUs (Intel Xeon)."]}